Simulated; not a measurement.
{"formula": "BaTe2F10", "space_group": "C2/c", "property": "surface energy and band edges", "of": {"face": "(1 0 0)", "termination": "F, with F at 0.55 Å and Te at 0.66 Å beneath it as cut"}, "method": {"name": "r²SCAN+rVV10 on a slab, with HSE06 for the band edges that are marked so", "program": "dft", "known_error": "In our tests on ten faces, ionisation energies were on average 0.4 eV off in HSE06 and 0.8 in r²SCAN, and up to 1.1 and 1.7 too low (MgO), and seven faces' affinities 0.3 and 0.4 eV off on average, and up to 0.9 and 1.2; the surface energy is untested."}, "notes": ["Layers, chains or molecules can stay where the learned potential left them, with forces under the limit, so the outer atoms' moves are unsure.", "The cut breaks no bond between nearest neighbours.", "The slab is bare and stoichiometric. A learned potential (PET-OMat) chose its cut and starting positions, from which r²SCAN+rVV10 relaxed it, with its middle held. A reconstruction may have been missed.", "The values leave out spin–orbit coupling.", "The remaining notes are on the crystal's structure and ground state.", "The gap of a halide in r²SCAN+rVV10 is typically 25 to 35% too narrow, by our tests."], "values": {"surface_energy_J_per_m2": 0.23, "cleavage_energy_meV_per_A2": 28.3, "ionisation_energy_eV": 7.7, "electron_affinity_eV": 2.11, "ionisation_energy_hse06_eV": 8.31, "electron_affinity_hse06_eV": 1.75, "gap_at_face_eV": 5.6, "tensile_surface_stress_averaged_over_directions_N_per_m": 0.1, "outer_atoms_move_out_from_slab_middle_A": {"F": 0.01}}, "structure": {"cell": {"a": 17.112, "b": 4.816, "c": 9.992, "beta": 111.54}, "sites": [["Ba", "4e", 0, 0.04, 0.25], ["Te", "8f", 0.1606, 0.452, 0.5642], ["F", "8f", 0.061, 0.2538, 0.555], ["F", "8f", 0.0737, 0.4389, 0.8695], ["F", "8f", 0.1094, 0.2747, 0.1522], ["F", "8f", 0.1676, 0.0968, 0.4625], ["F", "8f", 0.2024, 0.2612, 0.7485]], "relaxed_in": "r²SCAN+rVV10", "starting_structure": "a calculated one from the Materials Project", "slab": {"atoms": 78, "thickness_A": 23.9, "surface_cell": {"a": 4.82, "b": 9.99, "gamma": 90.0}}}, "ground_state": {"method": "r²SCAN+rVV10", "program": "dft", "energy_above_hull_meV_per_atom": 0, "magnetic_order": "none"}, "run_times": {"this_property": ["The learned potential PET-OMat, first guess at the structure, which DFT may not use (26 atoms): 13 s on 4 vCPUs (AMD EPYC).", "The learned potential PET-OMat, screening and relaxations of candidate slabs, 4 runs: from 2.4 min (at most 128 atoms, 1 face) to 10 min (at most 128 atoms, 12 faces) on 16 vCPUs (AMD EPYC), summing to 23 min.", "r²SCAN+rVV10 relaxation in a fixed cell, 6 runs (cell with vacuum): from 26 s (52 atoms, 8 k-points, 9 steps) to 97 s (130 atoms, 4 k-points, 7 steps) on 16 vCPUs (AMD EPYC), summing to 4.9 min.", "r²SCAN+rVV10 single point, 12 runs: from 9 s (26 atoms, 40 k-points) to 1.7 min (130 atoms, 10 k-points, cell with vacuum) on 16 vCPUs (AMD EPYC), summing to 5.9 min.", "r²SCAN+rVV10 single point with band energies, 3 runs (cell with vacuum): from 66 s (78 atoms, 10 k-points, bands at 22 k-points) to 2.1 min (130 atoms, 10 k-points, bands at 14 k-points) on 16 vCPUs (AMD EPYC), summing to 4.5 min.", "r²SCAN+rVV10 single point with band energies, 2 runs (26 atoms, bands at 1 k-point): 11 s (16 k-points) and 13 s (30 k-points) on 4 vCPUs (AMD EPYC).", "HSE06 single point with band energies (26 atoms, 16 k-points, bands at 4 k-points): 27 s on 16 vCPUs (AMD EPYC).", "HSE06 single point, 3 runs (cell with vacuum): from 70 s (52 atoms, 6 k-points) to 2.1 min (78 atoms, 3 k-points) on 16 vCPUs (AMD EPYC), summing to 4.6 min.", "Together these used 12 vCPU-hours.", "These runs were for 3 cuts of its faces together."]}}